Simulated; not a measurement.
{"formula": "Ba2Si5N8", "space_group": "Pmn2_1", "property": "point defect", "of": {"defect": "N vacancy", "site": ["N", "2a", 0, 0.8014, 0.8386]}, "method": {"name": "r²SCAN supercell at one k-point, searched from several starting structures in PBEsol, corrected for its size, and set against HSE06's band edges", "program": "VASP 6.6.1, with our DFT code for the band edges and the permittivity, and pydefect 0.10.1 for the correction", "known_error": "Seven anion vacancies' levels were 0.6 eV from measured ones on average; formation energies were 0.5 eV off for Schottky and Frenkel pairs, nearly all in halides, and a like calculation of neutral oxygen vacancies was 0.8 eV off."}, "notes": ["The remaining notes are on the crystal's structure and ground state.", "The gap in r²SCAN is typically 20 to 30% too narrow, by our tests."], "caution": "Some of these results are doubtful; see the notes after them.", "values": {"host_band_gap_eV": 4.13, "stable_charges": [2, 1, 0, -1], "transition_levels": [{"charges": "+2/+1", "above_valence_band_eV": 0.58, "below_conduction_band_eV": 3.55}, {"charges": "+1/0", "above_valence_band_eV": 3.08, "below_conduction_band_eV": 1.04}, {"charges": "0/-1", "above_valence_band_eV": 3.49, "below_conduction_band_eV": 0.64}], "formation_energy_with_fermi_level_at_valence_band_top_eV": {"+2": -1.0, "+1": -0.42, "0": 2.67, "-1": 6.16}, "formation_energy_with_fermi_level_in_mid_gap_eV": 1.65, "growth_for_these_energies": {"favours_the_defect": "most", "chemical_potentials_from_elements_at_0_K_eV": {"N": -2.21}, "in_equilibrium_with": ["solid BaSi₂ from the Materials Project", "solid BaSi₆N₈ from the Materials Project"]}, "opposite_growth": {"chemical_potentials_from_elements_at_0_K_eV": {"N": -1.03}, "in_equilibrium_with": ["N₂ gas at 1000 K and 1 bar"], "adds_to_formation_energy_eV": 1.18}, "unpaired_electrons": {"+2": 1, "+1": 0, "0": 1, "-1": 0}, "capture_of_a_carrier": {"charge_before": 0, "captures": "hole", "zero_phonon_line_eV": 3.09, "relaxation_energy_eV": 0.85, "mean_phonon_energy_meV": 70, "huang_rhys_factor": 12.1, "classical_barrier_to_nonradiative_capture_eV": 1.48, "emission_peak_if_radiative_eV": 2.24, "emission_width_at_300_K_eV": 0.61}}, "structure": {"cell": {"a": 5.784, "b": 6.968, "c": 9.387}, "sites": [["Ba", "2a", 0, 0.1201, 0], ["Ba", "2a", 0, 0.1442, 0.3676], ["Si", "2a", 0, 0.5804, 0.9072], ["Si", "2a", 0, 0.6001, 0.4712], ["Si", "2a", 0, 0.9475, 0.6903], ["Si", "4b", 0.2493, 0.6639, 0.1887], ["N", "2a", 0, 0.4235, 0.6031], ["N", "2a", 0, 0.5818, 0.0973], ["N", "2a", 0, 0.8014, 0.8386], ["N", "2a", 0, 0.8242, 0.5327], ["N", "4b", 0.2383, 0.0947, 0.6982], ["N", "4b", 0.2469, 0.554, 0.3611]], "relaxed_in": "r²SCAN", "starting_structure": "a calculated one from the Materials Project"}, "ground_state": {"method": "r²SCAN", "program": "our DFT code", "energy_above_hull_meV_per_atom": 0, "magnetic_order": "none"}, "notes_on_the_results": {"notes": ["Charges from +3 to −1 were calculated, in a supercell of 120 atoms whose images lie 11.7 Å apart. There, at one mean-value k-point, away from Γ, VASP relaxed 14 defect structures with PBEsol, and then, with r²SCAN, the best at each charge that the defect held. A relaxation stops, often at its first step in the second functional, once it is predicted to gain under 4 meV more in the first or 8 meV in the second, and that gain is counted. One that runs out of steps may have up to 50 meV left. The size correction (after Kumagai and Oba) uses a static permittivity of 10.2 to 12.2 by axis. Of three sites it is on the one that is lowest at a charge of +3, by 1.32 and 1.55 eV in PBEsol. Its other charges were started only there, and on another site its levels may differ. Of the six sites that N has, only three were calculated.", "Aligned by the mean electrostatic potential, HSE06's valence-band top lies 0.63 eV below r²SCAN's, and its conduction-band bottom 0.23 eV above r²SCAN's, whose gap is 3.27 eV with the supercell's settings. Unless it is said below, a deep level stays put while those edges move, so its depth changes by that edge's shift.", "At a charge of +2, with one unpaired electron and 68% of the atoms' spin on one Si and three N, its 2 nearest Si (at first 1.67 to 1.73 Å away) move about 0.25 Å outwards. At a charge of +1, its 2 nearest Si (at first 1.67 to 1.73 Å away) move by under 0.05 Å on average. At a charge of 0, with one unpaired electron and 45% of the atoms' spin on two Si, its 2 nearest Si (at first 1.67 to 1.73 Å away) move about 0.05 Å outwards. At a charge of −1, its 2 nearest Si (at first 1.67 to 1.73 Å away) move about 0.05 Å outwards.", "At a charge of 0 the defect can capture a hole from the valence-band top, which frees 3.09 eV. The atoms then move, by 3.4 amu^½ Å in mass-weighted distance, and give 0.85 eV to phonons, so the emission peaks at 2.24 eV. Of that relaxation, 0.21 eV is the correction for the cell's size, mostly for the ions' polarisation beyond it. The motion and its forces are only those within the cell. By the forces that set off that motion, the phonons' mean energy is 70 meV, and so the Huang–Rhys factor is 12. That makes the band 0.57 eV wide at half its height in the cold, and 0.61 eV at 300 K. The two states' parabolas cross 1.5 eV up, which is the classical barrier to capture without light. Any error in HSE06's gap passes into these energies. Stiff modes rule the phonons' mean energy, so the Huang–Rhys factor is a lower bound. The hole is taken from its band's edge, though by this method it first traps itself in this crystal, by 0.42 eV, which would lower the zero-phonon line by as much. In our tests in GaN, this method's emission peaks were 0.15 to 0.9 eV too low.", "N₂ is taken as no richer than at 1000 K and 1 bar, and all else is at 0 K. With the Fermi level less than 0.50 eV above the valence-band top its energy is below zero, so it would form until it had pushed the Fermi level back.", "The level (+2/+1) lies inside r²SCAN's own valence band, and would leave the gap if it moved with that edge to HSE06's. HSE06 often makes so wide a gap too narrow, by a few tenths of an eV or, in the widest, by over 2 eV, so levels may lie further from one edge or both than is given, and one just inside the true gap may be missed. The edges' error also passes into the formation energies of charged states, and of those with a shallow or localised carrier."]}, "run_times": {"this_property": ["Our DFT code, r²SCAN single point (30 atoms, 24 k-points): 14 s on 4 vCPUs (AMD EPYC).", "Our DFT code, HSE06 single point with band energies (30 atoms, 18 k-points, bands at 2 k-points): 1.9 min on 16 vCPUs (AMD EPYC).", "Our DFT code, r²SCAN single point with band energies (30 atoms, 75 k-points, bands at 4 k-points): 9 s on 16 vCPUs (AMD EPYC).", "Our DFT code, r²SCAN DFPT Γ-point phonons, permittivity and Born charges with their ground state (30 atoms, 24 k-points, further k-points of its own for the field's response): 82 s on 16 vCPUs (AMD EPYC).", "pydefect, finite-size charge corrections, 16 runs: 2 to 3 s each on 4 vCPUs (AMD EPYC), summing to 36 s.", "Its runs, timed or not, include those on the perfect crystal, and any on an element, but not those behind its hull of competing phases."]}}